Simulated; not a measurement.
{"formula": "Rb2CuNiO4", "space_group": "Fdd2", "property": "relaxed structure and formation energy", "method": {"name": "r²SCAN+U (U = 3 eV on Cu and 2.4 eV on Ni)", "program": "dft", "known_error": "On oxides, oxysalts and halides of mono- and divalent Cu in our tests, each left out of the fit of its elements' energies, it missed measured formation enthalpies by 0.02 eV per atom on average. Its competing phases and elements may have used any of our builds. Put on one zero, their energies agreed within 0.13 meV per atom in nine of ten, but about one magnetic run in fifty ended in another state."}, "notes": ["A learned potential took the relaxation's first steps, and DFT finished it. No distortion of lower symmetry was looked for, except any that an order of spins or orbitals brings, so the crystal may be unstable against one.", "The hull is built from a list of measured and predicted phases of these elements, in the same method. Most of those were relaxed by a learned potential and then loosely by DFT, which in a few left the potential's cell as it was.", "The energies of the metals with a U, and of O₂, F₂ and Cl₂, each have a shift that is fitted to measured formation enthalpies.", "A label such as Rb1 counts that element's sites, in the structure's order.", "The formation energy is relative to bcc Rb, Cu's fitted energy, Ni's fitted energy and O₂'s fitted energy.", "Our list of phases has no other structure of this formula, so none was compared.", "Its gap is called direct or indirect in the zone of the magnetic cell, which is twice as large as the crystal's primitive cell and folds its bands.", "In our tests on oxides, the gap in r²SCAN with a U missed measured ones by 0.5 eV on average, and was about as often too wide as too narrow.", "r²SCAN+U can choose the wrong magnetic order, or give one to a crystal that really has none.", "With a U, an order of the d orbitals can distort a crystal far more than it really does."], "caution": "Some of these results are doubtful; see the notes after them.", "values": {"formation_energy_eV_per_atom": -1.076, "energy_above_hull_meV_per_atom": 105, "band_gap_eV": 1.3, "gap_is_direct": true, "least_direct_gap_eV": 1.3, "density_g_per_cm3": 3.51, "volume_Å3_per_atom": 21.1, "magnetic_order": "antiferromagnetic", "kind_of_order_is_decided_in_this_method": true, "net_moment_μB_per_formula_unit": 0.0, "dimensions_of_bonding": 3, "is_polar": false, "nearest_neighbours_Å": {"Ni–O": 1.78, "Cu–O": 1.81, "Rb–O": 2.67}, "neighbours": {"Rb1": "10 O (2 at 2.67 and 8 at 3.55 to 3.77 Å, the nearest two 105° apart) and 1 Cu at 3.13 Å", "Rb2": "10 O (2 at 2.69 and 8 at 3.58 to 3.73 Å, the nearest two 107° apart) and 1 Cu at 3.15 Å", "Cu": "4 O (2 at 1.81 and 2 at 1.82 Å) [CuO₄ square, angles 85 to 96°]", "Ni": "4 O (2 at 1.78 and 2 at 1.85 Å) [NiO₄ square, angles 85 to 95°]", "O1": "1 Ni at 1.78 Å, 1 Cu at 1.82 Å (Ni–O–Cu 96°) and 5 Rb (1 at 2.69 and 4 at 3.58 to 3.77 Å)", "O2": "1 Cu at 1.81 Å, 1 Ni at 1.85 Å (Cu–O–Ni 94°) and 5 Rb (1 at 2.67 and 4 at 3.55 to 3.73 Å)"}, "shortest_distances_of_other_pairs_Å": {"Cu–Ni": 2.68, "Rb–Ni": 3.92, "Rb–Rb": 3.95}, "lowest_mixture_of_other_formulas": [{"formula": "Rb4Cu3O6", "space_group": "C2/m", "share_of_atoms": 0.542, "formation_energy_eV_per_atom": -1.186, "structure_is_by_analogy": true}, {"formula": "NiO", "space_group": "Fm-3m", "share_of_atoms": 0.2, "formation_energy_eV_per_atom": -1.234, "structure_is_from": "the Materials Project"}, {"formula": "RbO2", "space_group": "I4/mmm", "share_of_atoms": 0.15, "formation_energy_eV_per_atom": -1.022, "structure_is_from": "the Materials Project"}, {"formula": "Rb4Ni3O6", "space_group": "P1", "share_of_atoms": 0.108, "formation_energy_eV_per_atom": -1.278, "structure_is_by_analogy": true}], "energy_above_that_mixture_meV_per_atom": 105}, "structure": {"cell": {"a": 5.368, "b": 13.42, "c": 18.744}, "sites": [["Rb", "8a", 0, 0, 0], ["Rb", "8a", 0, 0, 0.3354], ["Cu", "8a", 0, 0, 0.1672], ["Ni", "8a", 0, 0, 0.6658], ["O", "16b", 0.0048, 0.3394, 0.9209], ["O", "16b", 0.0045, 0.3425, 0.413]], "relaxed_in": "r²SCAN+U (U = 3 eV on Cu and 2.4 eV on Ni)", "before_relaxation": {"source": "a calculated one from the Alexandria database", "space_group": "Fddd", "origin_choice": 2, "cell": {"a": 5.42, "b": 13.558, "c": 19.127}, "sites": [["Rb", "16g", 0.125, 0.125, 0.2937], ["Cu", "8a", 0.125, 0.125, 0.125], ["Ni", "8b", 0.125, 0.125, 0.625], ["O", "32h", 0.1237, 0.2838, 0.872]]}}, "notes_on_the_results": {"notes": ["The crystal's structure is within 0.1 Å of space group Fddd.", "The crystal's relaxation began in space group Fddd with 16 atoms in the primitive cell, and didn't keep that symmetry.", "Through its 4 O, Cu shares edges with 2 Ni. Through its 4 O, Ni shares edges with 2 Cu. That count leaves out Rb.", "Occupations of the d shells' natural orbitals, out of 1 for each spin, with U = 3 eV on Cu and 2.4 eV on Ni: Cu, 1.00, 0.99 × 2, 0.97, 0.64 in both spins; Ni, majority 1.00 × 3, 0.96, 0.58 and minority 1.00 × 2, 0.96, 0.44, 0.23.", "The electrons with a U may settle in several states, and this is the lowest that a search found in this cell. The orbitals with a U have less symmetry than the starting structure, and the atoms were free to follow."]}, "run_times": {"relaxation_and_ground_state": ["The learned potential PET-OMat, first guess at the structure, which DFT may not use (16 atoms): 8 s on 4 vCPUs (AMD EPYC).", "r²SCAN+U single point, 12 runs (16 atoms): from 20 s (45 k-points, light settings) to 51 s (45 k-points, spin-polarised) on 4 vCPUs (Intel Xeon), summing to 8.2 min.", "r²SCAN+U single point, 13 runs (spin-polarised, light settings): from 21 s (32 atoms, 12 k-points) to 1.8 min (32 atoms, 48 k-points) on 16 vCPUs (Intel Xeon), summing to 11 min.", "r²SCAN+U search for the lowest filling of the orbitals, 4 runs (spin-polarised, light settings): from 2.3 min to 4.5 min (both of those: 16 atoms, 12 k-points) on 4 vCPUs (Intel Xeon), summing to 12 min.", "r²SCAN+U relaxation, 6 runs (spin-polarised): from 23 s (16 atoms, 45 k-points, 5 steps) to 3.3 min (32 atoms, 80 k-points, 2 steps) on 16 vCPUs (Intel Xeon), summing to 6.4 min.", "r²SCAN+U single point with band energies, 2 runs (32 atoms, 80 k-points, spin-polarised): 4.5 min (bands at 46 k-points) and 5.6 min (bands at 77 k-points) on 16 vCPUs (Intel Xeon).", "Together these used 8.6 vCPU-hours."]}}